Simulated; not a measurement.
{"formula": "Cu2MnO4", "space_group": "Fdd2", "property": "Bader charges", "method": {"name": "r²SCAN+U (U = 3 eV on Cu and 1.7 eV on Mn), with Bader's analysis of the density", "program": "our DFT code", "known_error": "In our tests on over 100 crystals, our DFT code's and VASP's mean charges of an element differed by 0.01 e in the median, and by about 0.3 e at most, in perchlorates, where our DFT code's match a calculation with all the electrons."}, "notes": ["Sites are numbered by element in the order of the structure's list, and are given only where an element's atoms differ by 0.05 e or more.", "A Bader charge is not an oxidation state: in a salt it's usually smaller, and in an alloy it also counts how the atoms share the space.", "Our own script averages the atoms' charges, and gives any maximum of the density on a bond between two like atoms of a non-metal or metalloid to those atoms.", "The remaining notes are on the crystal's structure and ground state.", "In our tests on ten oxides and oxychlorides of divalent Cu, the gap in r²SCAN with a U missed measured ones by 0.4 eV on average, and was from 1.0 too narrow to 0.4 too wide.", "r²SCAN+U can choose the wrong magnetic order, or give one to a crystal that really has none.", "Where Cu is beyond divalent, the gap and the moments can be false: r²SCAN with a U gave both to LaCuO₃, whose films are paramagnetic metals (Wang et al., arXiv:2504.07369, 2025).", "With a U, an order of the d orbitals can distort a crystal far more than it really does."], "structure": {"cell": {"a": 6.186, "b": 9.068, "c": 11.071}, "sites": [["Cu", "8a", 0, 0, 0], ["Cu", "8a", 0, 0, 0.2487], ["Mn", "8a", 0, 0, 0.6227], ["O", "16b", 0.0428, 0.2113, 0.996], ["O", "16b", 0.0475, 0.3003, 0.7517]], "relaxed_in": "r²SCAN+U (U = 3 eV on Cu and 1.7 eV on Mn)", "starting_structure": "a calculated one from the Open Quantum Materials Database"}, "values": {"mean_charges_e": {"Cu": 1.2, "Mn": 1.81, "O": -1.05}, "charges_of_unlike_sites_e": {"Cu1": 1.17, "Cu2": 1.24}, "mean_basin_volumes_Å3": {"Cu": 9.8, "Mn": 9.6, "O": 12.1}}, "ground_state": {"method": "r²SCAN+U", "program": "our DFT code", "energy_above_hull_meV_per_atom": 210, "magnetic_order": "antiferromagnetic", "kind_of_order_is_decided_in_this_method": false}, "notes_on_the_results": {"notes": ["The remaining notes are on the crystal's structure and ground state.", "The crystal's relaxation began in space group Fddd with 14 atoms in the primitive cell, and didn't keep that symmetry.", "Against the structure on which the magnetic orders were first compared, the lowest one's relaxation shifts atoms by up to 0.07 Å."]}, "run_times": {"this_property": ["Our DFT code, r²SCAN+U single point with Bader charges (14 atoms, 256 k-points, spin-polarised): 50 s on 16 vCPUs (AMD EPYC)."]}}